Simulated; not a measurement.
{"material": "amorphous Fe₆₈Co₁₉B₁₃", "nominal_atomic_percent": {"B": 13.0, "Co": 19.0, "Fe": 68.0}, "how_its_cells_were_made": "The learned potential PET-OMat-S 1.0 cooled 4 melts of about 100 atoms (starting temperature 2700 to 2800 K) at 74 to 220 K/ps, with its pressure corrected to DFT's, to 45% of their starting temperature, and then to 300 K in a few ps. VASP, in r²SCAN at one k-point, with collinear spin from a ferromagnetic start, then relaxed each glass's atoms and volume at 0 K. So fast a quench leaves more disorder than a real glass has, and the composition may really crystallise or unmix.", "cell": "Number 3 of 4. One cell's values scatter about the glass's.", "atoms_in_the_cell": {"B": 13, "Co": 19, "Fe": 68}, "structure": {"method": "A learned potential's quench, relaxed in r²SCAN by VASP.", "cubic_cell_side_angstrom": 10.318, "positions_angstrom": {"B": [[0.14, 9.8, 8.18], [2.94, 4.17, 8.66], [5.74, 4.79, 0.23], [3.6, 5.37, 7.65], [7.48, 1.18, 8.23], [8.26, 6.09, 7.43], [0.86, 7.27, 3.23], [4.79, 8.8, 4.12], [6.22, 5.11, 4.6], [8.83, 9.54, 0.67], [9.04, 4.4, 9.57], [0.39, 6.72, 0.24], [1.28, 6.98, 7.45]], "Co": [[1.05, 3.44, 8.86], [3.41, 2.2, 9.37], [6.84, 9.1, 0.16], [6.39, 10.05, 7.47], [2.09, 10.09, 1.52], [1.63, 9.01, 7.0], [8.07, 8.26, 2.06], [9.54, 3.57, 5.22], [3.45, 7.9, 0.51], [6.94, 6.45, 3.01], [2.68, 5.73, 3.98], [5.42, 6.2, 7.13], [9.52, 1.42, 8.34], [7.74, 2.51, 1.69], [2.03, 4.03, 2.24], [1.87, 1.64, 3.08], [5.3, 8.32, 2.17], [5.55, 1.85, 2.85], [4.06, 1.86, 5.02]], "Fe": [[3.46, 4.22, 0.41], [1.9, 3.35, 4.75], [3.12, 6.69, 6.06], [8.21, 1.6, 6.25], [8.01, 1.95, 3.82], [3.82, 0.13, 3.26], [3.96, 0.17, 7.26], [0.31, 8.5, 1.61], [3.57, 1.97, 1.53], [10.06, 5.96, 8.67], [3.29, 7.8, 8.09], [2.93, 7.99, 3.13], [8.81, 7.5, 10.13], [8.76, 10.0, 4.05], [8.51, 9.56, 8.73], [0.18, 0.09, 10.16], [5.77, 2.16, 6.97], [9.48, 2.6, 0.08], [10.05, 3.23, 2.57], [6.77, 8.55, 4.04], [10.07, 10.24, 6.23], [8.21, 4.7, 3.77], [3.11, 2.76, 7.05], [1.06, 7.38, 5.29], [7.06, 4.4, 6.58], [7.9, 9.09, 6.07], [1.06, 9.56, 3.83], [5.68, 2.72, 0.55], [7.36, 3.05, 9.07], [0.57, 2.42, 6.65], [7.78, 0.92, 0.0], [9.22, 7.6, 4.2], [0.4, 4.66, 0.56], [1.4, 2.14, 0.64], [1.07, 8.25, 9.33], [1.53, 4.9, 6.72], [7.03, 7.67, 8.16], [10.31, 1.52, 4.41], [9.59, 7.89, 7.29], [4.63, 6.19, 9.44], [4.33, 6.01, 1.83], [4.9, 0.0, 0.94], [4.02, 3.72, 3.41], [6.07, 0.38, 4.97], [3.26, 9.08, 5.35], [6.99, 0.1, 2.31], [4.91, 6.7, 4.32], [7.24, 5.39, 9.01], [7.98, 4.71, 0.97], [9.76, 0.72, 2.05], [9.61, 5.79, 6.01], [5.1, 3.96, 8.51], [5.09, 8.77, 9.11], [1.64, 0.94, 8.15], [2.07, 0.85, 5.55], [5.38, 8.37, 6.2], [2.98, 10.01, 9.65], [6.23, 3.08, 4.75], [2.08, 5.97, 9.28], [6.05, 4.36, 2.39], [7.32, 6.7, 5.59], [1.83, 6.37, 1.62], [0.41, 5.27, 3.89], [9.49, 6.29, 2.07], [5.44, 1.1, 9.15], [6.45, 6.81, 0.62], [9.19, 3.89, 7.62], [4.42, 4.43, 5.76]]}}, "density": {"method": "The volume that VASP's r²SCAN gave after the learned potential's quench.", "known_error": "Against 31 measured amorphous metals it was 3% high on average, and its root-mean-square error in a change was 9%.", "g_per_cm3": 7.65}}